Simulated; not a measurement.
{"formula": "In2PaBr6", "space_group": "P2_1/c", "property": "electric field gradients and quadrupole couplings", "method": {"name": "r²SCAN+rVV10", "program": "dft", "known_error": "In our tests on 74 crystals, none a known magnet or with a U, 83 quadrupole couplings lay typically 10% from the measured ones, but small ones can be far off, and in four salts with nearly degenerate d orbitals Fe's Mössbauer splittings were mostly 1.6 to 3 times too large."}, "notes": ["The gradients are for atoms at rest. Vzz is the tensor's principal value of largest size. A coupling is the size of eQVzz/h, for the isotope's tabulated quadrupole moment Q (Stone, IAEA, INDC(NDS)-0833, 2021). A site's number counts its element's sites in the structure's order.", "Spin–orbit coupling is left out, which can move the gradients at and beside In and Pa. In our tests it moved some heavy elements' by next to nothing, and Bi's in Bi₂Se₃ by over half.", "The gradients are those of the magnetic state, whose order, uneven filling of the orbitals or slight distortion can give a site a gradient or an asymmetry that the structure's symmetry forbids. Where it makes a site's atoms differ, the largest is given. An NQR line leaves out the hyperfine field of that order, which would split it.", "The remaining notes are on the crystal's structure and ground state.", "Few compounds of Pa have been made, so a missing competing phase is likelier than usual.", "A partly filled 5f shell has several states in r²SCAN, and a calculation can end in one that is up to 0.1 eV per atom above the lowest, with another gap and another ranking of the magnetic orders.", "r²SCAN puts the filled 5f levels of protactinium too high and the empty ones too low, so the real gap may be much wider than r²SCAN's, as it was by 1.5 to 2 eV in our tests of three dioxides.", "With spin–orbit coupling a gap in r²SCAN+rVV10 is usually too narrow, so it needn't be nearer the real one than the gap without.", "r²SCAN+rVV10 can choose the wrong magnetic order, or give one to a crystal that really has none."], "caution": "Some of these results are doubtful; see the notes after them.", "structure": {"cell": {"a": 7.424, "b": 7.975, "c": 12.743, "beta": 124.25}, "sites": [["In", "4e", 0.2805, 0.0875, 0.7583], ["Pa", "2a", 0, 0, 0], ["Br", "4e", 0.1604, 0.0154, 0.258], ["Br", "4e", 0.2327, 0.7024, 0.0465], ["Br", "4e", 0.3565, 0.1876, 0.0434]], "relaxed_in": "r²SCAN+rVV10", "starting_structure": "a calculated one from the Alexandria database"}, "values": {"sites": {"In": {"Vzz_1e21_V_per_m2": -1.45, "asymmetry": 0.49, "isotope": "115In", "quadrupole_coupling_size_MHz": 27.1, "highest_NQR_line_MHz": 4.43}, "Pa": {"Vzz_1e21_V_per_m2": null}, "Br1": {"Vzz_1e21_V_per_m2": -4.71, "asymmetry": 0.76, "Vzz_axis": "at 83° to its shortest bond (to Pa)", "isotope": "79Br", "quadrupole_coupling_size_MHz": 35.2, "highest_NQR_line_MHz": 19.2}, "Br2": {"Vzz_1e21_V_per_m2": -5.86, "asymmetry": 0.66, "Vzz_axis": "at 73° to its shortest bond (to Pa)", "isotope": "79Br", "quadrupole_coupling_size_MHz": 43.7, "highest_NQR_line_MHz": 23.4}, "Br3": {"Vzz_1e21_V_per_m2": -2.98, "asymmetry": 0.73, "Vzz_axis": "at 79° to its shortest bond (to Pa)", "isotope": "79Br", "quadrupole_coupling_size_MHz": 22.3, "highest_NQR_line_MHz": 12.1}}}, "ground_state": {"method": "r²SCAN+rVV10", "program": "dft", "energy_above_hull_meV_per_atom": 0, "magnetic_order": "ferromagnetic", "kind_of_order_is_decided_in_this_method": false}, "notes_on_the_results": {"notes": ["In 10²¹ V/m², Vzz comes out as −3.55 (asymmetry 0.82) at Pa. That isn't given as a value, since the f shell may be partly filled, and this calculation can't be relied on for which of its orbitals are filled.", "By Löwdin's projections, Br1's p orbital along the axis of Vzz holds 1.80 electrons, and the two across it 1.73 each on average; Br2's p orbital along the axis of Vzz holds 1.81 electrons, and the two across it 1.74 each on average; Br3's p orbital along the axis of Vzz holds 1.78 electrons, and the two across it 1.74 each on average. These counts move charge from anions to cations, so they compare only between sites with like neighbours, and to about 0.03 electron. In our tests an imbalance of under 0.2 electron followed the gradient poorly.", "Where the asymmetry is near 1, Vzz's sign and axis say little.", "The remaining notes are on the crystal's structure and ground state.", "The crystal's relaxation moved far from the starting structure.", "The ground state's moments on protactinium are the spins alone, without the orbital moments that spin–orbit coupling brings. The real moments on protactinium, and their order, may be quite different, or they may vanish.", "The magnetic order is undecided, since the lowest states are too close to rank with confidence. The spins lie 7.4 Å or more apart and hardly couple, so they would be paramagnetic at all but the lowest temperatures.", "The gap depends on the order: in r²SCAN+rVV10 and on the same k-points, another state, with opposed spins and no net moment, has a gap that is 0.06 eV wider."]}, "run_times": {"this_property": ["r²SCAN+rVV10 single point with electric field gradients (18 atoms, 72 k-points, spin-polarised): 2.0 min on 16 vCPUs (Intel Xeon).", "r²SCAN+rVV10 single point (18 atoms, 72 k-points, spin-polarised): 85 s on 16 vCPUs (Intel Xeon).", "Together these used 55 vCPU-minutes."]}}